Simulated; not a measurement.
{"formula": "MnGeOS", "space_group": "Pbca", "property": "orbital make-up of the electronic states", "method": {"name": "r²SCAN, with Löwdin's projections of the states", "program": "our DFT code", "known_error": "In our tests on 61 crystals, our DFT code and VASP agreed within 0.05 eV on a centre and 1 point on a share nine times in ten, but another choice of orbitals often changes a share by 10 to 60% of itself, and typically moves a centre by 0.1 eV, or by 0.3 for an early metal's d and 0.7 for a metal's p."}, "notes": ["Our DFT code projects the states on free atoms' orbitals, made orthogonal by Löwdin's method, and our own script averages over energy, so counts and shares are approximate.", "A shell's centre is the mean energy of the middle 80% of its filled states, over all its element's atoms, and its marks are the means around their 10% and 90% points. Its count includes its share of the bonds, so a formally empty shell has one too.", "What a shell has below the lowest energy that is counted, as in the 2s bands of N, O and F, is left out, so its count can be short.", "Energies are from the valence-band top, and states are counted down to −12 eV, or −17 for Ge 4s. A shell may have gaps between its marks, so its centre is a mean and needn't be a level. Weight in a distant band can pull a mark far out, and the centre too.", "The shares of the highest filled and the lowest empty state are means over any states that are degenerate with them. Those within 0.3 eV can differ, since a flatter band nearby can outweigh that state.", "The rest of the states lies in shells that aren't named, such as most elements' outer s, or in no orbital, as between the atoms. Most metals' empty p shells aren't projected on, so their neighbours' counts and shares take in part of that weight.", "The remaining notes are on the crystal's structure and ground state.", "r²SCAN can choose the wrong magnetic order, or give one to a crystal that really has none."], "caution": "The crystal's structure or ground state is in some doubt; see the notes after the results.", "values": {"filled_shells": {"Mn 3d": {"electrons_per_atom": 5.3, "centre_eV": -3.05, "lower_mark_eV": -4.8, "upper_mark_eV": -1.3}, "Ge 4s": {"electrons_per_atom": 1.4, "centre_eV": -6.97, "lower_mark_eV": -10.6, "upper_mark_eV": -1.1}, "Ge 4p": {"electrons_per_atom": 1.5, "centre_eV": -4.37, "lower_mark_eV": -6.8, "upper_mark_eV": -1.2}, "O 2p": {"electrons_per_atom": 5.0, "centre_eV": -4.95, "lower_mark_eV": -8.2, "upper_mark_eV": -2.2}, "S 3p": {"electrons_per_atom": 4.8, "centre_eV": -3.59, "lower_mark_eV": -6.0, "upper_mark_eV": -1.2}}, "shares_within_0.3_eV_of_the_valence_band_top_percent": {"S 3p": 28, "Mn 3d": 28, "Ge 4s": 15, "O 2p": 13, "Ge 4p": 11, "the rest": 5}, "shares_within_0.3_eV_of_the_conduction_band_bottom_percent": {"Ge 4p": 39, "Mn 3d": 17, "Ge 4s": 9, "S 3p": 4, "O 2p": 3, "the rest": 28}, "shares_of_the_highest_filled_state_percent": {"S 3p": 29, "Mn 3d": 24, "Ge 4s": 19, "O 2p": 15, "Ge 4p": 9, "the rest": 4}, "shares_of_the_lowest_empty_state_percent": {"Ge 4p": 44, "Ge 4s": 10, "Mn 3d": 7, "S 3p": 4, "O 2p": 2, "the rest": 33}}, "structure": {"cell": {"a": 6.085, "b": 8.047, "c": 11.095}, "sites": [["Mn", "8c", 0.0936, 0.2121, 0.0738], ["Ge", "8c", 0.2038, 0.4916, 0.7492], ["O", "8c", 0.0454, 0.1316, 0.7286], ["S", "8c", 0.2471, 0.5713, 0.4548]], "relaxed_in": "r²SCAN", "starting_structure": "a calculated one from the Open Quantum Materials Database"}, "ground_state": {"method": "r²SCAN", "program": "our DFT code", "energy_above_hull_meV_per_atom": 246, "magnetic_order": "antiferromagnetic"}, "notes_on_the_results": {"notes": ["The remaining notes are on the crystal's structure and ground state.", "Another structure of this formula, one from OQMD in space group Pca2_1, lies 87 meV per atom below the crystal.", "Without a U, the gap in r²SCAN of a compound with moments on an open d shell can be several times too narrow."]}, "run_times": {"this_property": ["Our DFT code, r²SCAN single point with density of states (32 atoms, 36 k-points, 315-point k-mesh for the density of states, spin-polarised): 1.9 min on 16 vCPUs (AMD EPYC)."]}}